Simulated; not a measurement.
{"formula": "SnV4O12", "space_group": "C2", "property": "infrared spectrum", "method": {"name": "r²SCAN, from the harmonic vibrations at Γ and the Born charges", "program": "dft", "known_error": "In our tests of r²SCAN on 200 measured infrared and Raman lines of 41 crystals, half of the frequencies were within 1.6% and nine in ten within 7%, soft ones worst, but no intensity was compared with a measurement."}, "notes": ["By symmetry, the optical modes are 24A + 24B, seen in both Raman and infrared spectra.", "Only a few kinds of bond are examined in naming a mode's motion, so it may also stretch others.", "The lines are at their harmonic, transverse frequencies. Stability away from Γ wasn't calculated. Intensities are areas, averaged over directions and for a mole of the formula as it's written. A relative one has the largest as 100. Brackets give the direction of the field that is absorbed. Only the main shares of the kinetic energy are given.", "The values leave out spin–orbit coupling.", "The remaining notes are on the crystal's structure and ground state.", "In our tests on thirteen oxides of pentavalent V, the gap in r²SCAN was from 13% narrower than the measured one to 30% wider, and more often wider."], "structure": {"cell": {"a": 10.219, "b": 8.897, "c": 5.867, "beta": 110}, "sites": [["Sn", "2a", 0, -0.0071, 0], ["V", "4c", 0.1966, 0.3287, 0.9781], ["V", "4c", 0.209, 0.5084, 0.4951], ["O", "4c", 0.1163, -0.0001, 0.3557], ["O", "4c", 0.1297, 0.8295, 0.9466], ["O", "4c", 0.1349, 0.4262, 0.7041], ["O", "4c", 0.1332, 0.1519, 0.9425], ["O", "4c", 0.1496, 0.4215, 0.198], ["O", "4c", 0.1667, 0.6805, 0.4633]], "relaxed_in": "r²SCAN", "starting_structure": "a calculated one from the Materials Project"}, "values": {"infrared_active_lines": 48, "strongest_line_cm-1": 683, "its_intensity_km_per_mol": 7285, "total_intensity_km_per_mol": 19856, "highest_polar_longitudinal_frequency_cm-1": 1075, "lines": [{"frequency_cm-1": 70, "symmetry": "B (⊥ b)", "relative_intensity": 0, "raman_active": true, "kinetic_energy": "O 60%, V 39%"}, {"frequency_cm-1": 75, "symmetry": "A (∥ b)", "relative_intensity": 0, "raman_active": true, "kinetic_energy": "O 72%, V 27%"}, {"frequency_cm-1": 88, "symmetry": "A (∥ b)", "relative_intensity": 0, "raman_active": true, "kinetic_energy": "O 52%, V 42%"}, {"frequency_cm-1": 95, "symmetry": "B (⊥ b)", "relative_intensity": 0, "raman_active": true, "kinetic_energy": "O 76%, Sn 15%"}, {"frequency_cm-1": 101, "symmetry": "A (∥ b)", "relative_intensity": 0, "raman_active": true, "kinetic_energy": "O 70%, V 20%"}, {"frequency_cm-1": 112, "symmetry": "B (⊥ b)", "relative_intensity": 0, "raman_active": true, "kinetic_energy": "O 48%, V 31%, Sn 21%"}, {"frequency_cm-1": 118, "symmetry": "A (∥ b)", "relative_intensity": 0, "raman_active": true, "kinetic_energy": "O 57%, V 34%"}, {"frequency_cm-1": 144, "symmetry": "B (⊥ b)", "relative_intensity": 1, "raman_active": true, "kinetic_energy": "O 76%"}, {"frequency_cm-1": 144, "symmetry": "A (∥ b)", "relative_intensity": 1, "raman_active": true, "kinetic_energy": "O 50%, Sn 25%, V 25%"}, {"frequency_cm-1": 162, "symmetry": "B (⊥ b)", "relative_intensity": 2, "raman_active": true, "kinetic_energy": "O 48%, Sn 40%"}, {"frequency_cm-1": 184, "symmetry": "A (∥ b)", "relative_intensity": 0, "raman_active": true, "kinetic_energy": "O 83%"}, {"frequency_cm-1": 186, "symmetry": "B (⊥ b)", "relative_intensity": 0, "raman_active": true, "kinetic_energy": "O 80%, V 20%"}, {"frequency_cm-1": 206, "symmetry": "B (⊥ b)", "relative_intensity": 0, "raman_active": true, "kinetic_energy": "O 61%, V 37%"}, {"frequency_cm-1": 223, "symmetry": "A (∥ b)", "relative_intensity": 0, "raman_active": true, "kinetic_energy": "O 67%, V 33%"}, {"frequency_cm-1": 224, "symmetry": "B (⊥ b)", "relative_intensity": 0, "raman_active": true, "kinetic_energy": "O 63%, V 34%"}, {"frequency_cm-1": 228, "symmetry": "A (∥ b)", "relative_intensity": 0, "raman_active": true, "kinetic_energy": "O 84%, V 16%"}, {"frequency_cm-1": 251, "symmetry": "B (⊥ b)", "relative_intensity": 0, "raman_active": true, "kinetic_energy": "O 86%"}, {"frequency_cm-1": 257, "symmetry": "A (∥ b)", "relative_intensity": 0, "raman_active": true, "kinetic_energy": "O 74%, V 25%"}, {"frequency_cm-1": 288, "symmetry": "B (⊥ b)", "relative_intensity": 1, "raman_active": true, "kinetic_energy": "O 87%"}, {"frequency_cm-1": 306, "symmetry": "A (∥ b)", "relative_intensity": 0, "raman_active": true, "kinetic_energy": "O 90%"}, {"frequency_cm-1": 307, "symmetry": "B (⊥ b)", "relative_intensity": 1, "raman_active": true, "kinetic_energy": "O 85%"}, {"frequency_cm-1": 319, "symmetry": "B (⊥ b)", "relative_intensity": 2, "raman_active": true, "kinetic_energy": "O 81%"}, {"frequency_cm-1": 322, "symmetry": "A (∥ b)", "relative_intensity": 0, "raman_active": true, "kinetic_energy": "O 67%, V 26%"}, {"frequency_cm-1": 336, "symmetry": "A (∥ b)", "relative_intensity": 1, "raman_active": true, "kinetic_energy": "O 89%"}, {"frequency_cm-1": 354, "symmetry": "A (∥ b)", "relative_intensity": 2, "raman_active": true, "kinetic_energy": "O 80%, V 18%"}, {"frequency_cm-1": 356, "symmetry": "B (⊥ b)", "relative_intensity": 0, "raman_active": true, "kinetic_energy": "O 88%"}, {"frequency_cm-1": 365, "symmetry": "B (⊥ b)", "relative_intensity": 5, "raman_active": true, "kinetic_energy": "O 68%, V 19%"}, {"frequency_cm-1": 378, "symmetry": "A (∥ b)", "relative_intensity": 0, "raman_active": true, "kinetic_energy": "O 79%, V 18%"}, {"frequency_cm-1": 420, "symmetry": "A (∥ b)", "relative_intensity": 0, "raman_active": true, "kinetic_energy": "O 88%"}, {"frequency_cm-1": 430, "symmetry": "B (⊥ b)", "relative_intensity": 2, "raman_active": true, "kinetic_energy": "O 87%"}, {"frequency_cm-1": 448, "symmetry": "A (∥ b)", "relative_intensity": 2, "raman_active": true, "kinetic_energy": "O 93%"}, {"frequency_cm-1": 457, "symmetry": "B (⊥ b)", "relative_intensity": 3, "raman_active": true, "kinetic_energy": "O 77%"}, {"frequency_cm-1": 507, "symmetry": "B (⊥ b)", "relative_intensity": 0, "raman_active": true, "kinetic_energy": "O 55%, V 39%"}, {"frequency_cm-1": 531, "symmetry": "A (∥ b)", "relative_intensity": 0, "raman_active": true, "kinetic_energy": "O 57%, V 43%"}, {"frequency_cm-1": 571, "symmetry": "B (⊥ b)", "relative_intensity": 20, "raman_active": true, "kinetic_energy": "V 59%, O 41%", "motion": "stretches V–O"}, {"frequency_cm-1": 572, "symmetry": "A (∥ b)", "relative_intensity": 0, "raman_active": true, "kinetic_energy": "V 55%, O 45%", "motion": "stretches V–O"}, {"frequency_cm-1": 683, "symmetry": "B (⊥ b)", "relative_intensity": 100, "raman_active": true, "kinetic_energy": "O 70%, V 30%", "motion": "stretches V–O"}, {"frequency_cm-1": 689, "symmetry": "A (∥ b)", "relative_intensity": 0, "raman_active": true, "kinetic_energy": "O 72%, V 28%", "motion": "stretches V–O"}, {"frequency_cm-1": 753, "symmetry": "A (∥ b)", "relative_intensity": 22, "raman_active": true, "kinetic_energy": "O 69%, V 31%", "motion": "stretches V–O"}, {"frequency_cm-1": 798, "symmetry": "B (⊥ b)", "relative_intensity": 13, "raman_active": true, "kinetic_energy": "O 71%, V 29%", "motion": "stretches V–O"}, {"frequency_cm-1": 861, "symmetry": "B (⊥ b)", "relative_intensity": 48, "raman_active": true, "kinetic_energy": "O 70%, V 30%", "motion": "stretches V–O"}, {"frequency_cm-1": 867, "symmetry": "A (∥ b)", "relative_intensity": 13, "raman_active": true, "kinetic_energy": "O 69%, V 31%", "motion": "stretches V–O"}, {"frequency_cm-1": 901, "symmetry": "B (⊥ b)", "relative_intensity": 3, "raman_active": true, "kinetic_energy": "O 75%, V 25%", "motion": "stretches V–O"}, {"frequency_cm-1": 930, "symmetry": "A (∥ b)", "relative_intensity": 13, "raman_active": true, "kinetic_energy": "O 92%", "motion": "stretches V–O"}, {"frequency_cm-1": 943, "symmetry": "B (⊥ b)", "relative_intensity": 0, "raman_active": true, "kinetic_energy": "O 98%", "motion": "stretches V–O"}, {"frequency_cm-1": 974, "symmetry": "A (∥ b)", "relative_intensity": 4, "raman_active": true, "kinetic_energy": "O 85%", "motion": "stretches V–O"}, {"frequency_cm-1": 1041, "symmetry": "A (∥ b)", "relative_intensity": 8, "raman_active": true, "kinetic_energy": "O 78%, V 22%", "motion": "stretches V–O"}, {"frequency_cm-1": 1062, "symmetry": "B (⊥ b)", "relative_intensity": 0, "raman_active": true, "kinetic_energy": "O 75%, V 25%", "motion": "stretches V–O"}]}, "ground_state": {"method": "r²SCAN", "program": "dft", "energy_above_hull_meV_per_atom": 37, "magnetic_order": "none"}, "notes_on_the_results": {"notes": ["The Born charges, as means over directions and each element's atoms, are 5.39 for Sn, 4.28 for V and −1.88 for O. A line's dipole needn't follow from the mean Born charges, since their principal values run from 4.18 to 6.64 for Sn, from 2.96 to 5.88 for V and from −5.94 to −0.43 for O."]}, "run_times": {"this_property": ["r²SCAN DFPT Γ-point phonons, permittivity and Born charges with their ground state (17 atoms, 36 k-points, further k-points of its own for the field's response): 48 s on 16 vCPUs (AMD EPYC)."]}}